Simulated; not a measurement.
{"formula": "Fe15Si", "space_group": "Pm-3m", "property": "electric field gradients and quadrupole couplings", "method": {"name": "r²SCAN", "program": "dft", "known_error": "In our tests on 74 crystals, none a known magnet or with a U, 83 quadrupole couplings lay typically 10% from the measured ones, but small ones can be far off, and in four salts with nearly degenerate d orbitals Fe's Mössbauer splittings were mostly 1.6 to 3 times too large."}, "notes": ["The gradients are for atoms at rest. Vzz is the tensor's principal value of largest size. A site's number counts its element's sites in the structure's order.", "The gradients are those of the magnetic state, whose order, uneven filling of the orbitals or slight distortion can give a site a gradient or an asymmetry that the structure's symmetry forbids. Where it makes a site's atoms differ, the largest is given.", "The remaining notes are on the crystal's structure and ground state.", "r²SCAN can give a metal moments that are too large, or that the real one lacks, and can choose the wrong order."], "structure": {"cell": {"a": 5.711}, "sites": [["Fe", "1a", 0, 0, 0], ["Fe", "3c", 0, 0.5, 0.5], ["Fe", "3d", 0.5, 0, 0], ["Fe", "8g", 0.2501, 0.2501, 0.2501], ["Si", "1b", 0.5, 0.5, 0.5]], "relaxed_in": "r²SCAN", "starting_structure": "a guess, made by putting other elements into another crystal's structure, and relaxing or resizing it with learned potentials"}, "values": {"sites": {"Fe1": {"Vzz_1e21_V_per_m2": 0.0}, "Fe2": {"Vzz_1e21_V_per_m2": 4.16, "asymmetry": 0.0, "Vzz_axis": "along ⟨100⟩"}, "Fe3": {"Vzz_1e21_V_per_m2": 1.03, "asymmetry": 0.0, "Vzz_axis": "along ⟨100⟩"}, "Fe4": {"Vzz_1e21_V_per_m2": 3.35, "asymmetry": 0.0, "Vzz_axis": "along ⟨111⟩ (along its bonds to Fe and Si)"}, "Si": {"Vzz_1e21_V_per_m2": 0.0}}}, "ground_state": {"method": "r²SCAN", "program": "dft", "energy_above_hull_meV_per_atom": 0, "magnetic_order": "ferromagnetic"}, "notes_on_the_results": {"notes": ["By Löwdin's projections, Fe2's d orbitals hold 6.80 electrons, and dxy + dx²−y² − (dxz + dyz)/2 − dz² is +0.11, with z along the axis of Vzz; Fe3's d orbitals hold 6.75 electrons, and dxy + dx²−y² − (dxz + dyz)/2 − dz² is +0.03, with z along the axis of Vzz; Fe4's d orbitals hold 6.79 electrons, and dxy + dx²−y² − (dxz + dyz)/2 − dz² is +0.11, with z along the axis of Vzz. These counts move charge from anions to cations, so they compare only between sites with like neighbours, and to about 0.03 electron. A positive imbalance makes Vzz more positive, but uneven p orbitals, which aren't counted, often outweigh it."]}, "run_times": {"this_property": ["r²SCAN single point with electric field gradients (16 atoms, 11×11×11 k-mesh, spin-polarised): 48 s on 16 vCPUs (AMD EPYC).", "r²SCAN single point with electric field gradients (16 atoms, 500 k-points, spin-polarised): 60 s on 4 vCPUs (AMD EPYC).", "r²SCAN single point (16 atoms, 1,372 k-points, spin-polarised): 56 s on 16 vCPUs (AMD EPYC).", "Together these used 32 vCPU-minutes."]}}